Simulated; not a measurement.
{"formula": "SrCaAl4O8", "space_group": "Imm2", "property": "lattice thermal conductivity", "of": {"temperature_K": 600}, "method": {"name": "the phonons' Boltzmann equation with three-phonon, four-phonon and isotope scattering, and wave-like tunnelling between branches, on forces from r²SCAN", "program": "The DFT code, phono3py 4.13 and FourPhonon 1.3, with our own scripts for the force constants", "known_error": "In our test of r²SCAN near 300 K on 7 crystals with such strongly damped phonons, it was typically a factor of 1.4 from the measured value, and mostly too low."}, "notes": ["Sr and Ca are ordered here on sites with like surroundings, over which a real sample may mix them at random. The conductivity is the ordered model's. Scattering by disorder is left out, so the disordered alloy's may be several times lower, above all where it mixes unlike masses.", "The conductivity is a mean over directions, for the perfect lattice as it is at 0 K, whether or not that survives to this temperature.", "The force constants were fitted to the forces in 100 randomly displaced supercells, with Born charges found by perturbation theory with r²SCAN.", "The strongest bonds set the cubic forces' share, which says little of a loosely held atom.", "The carriers' medians are weighted by the heat that each mode carries, and that of the free path needn't be the product of the other two. These medians follow whichever modes still carry the heat, so more scattering can raise them.", "Branches are counted from the lowest at each wavevector.", "The phonons' mesh has 630 wavevectors, and a listed mode's share of the heat is that of all its equivalent wavevectors together. The modes nearest Γ also stand for the longer waves that the mesh misses, so their shares, and those of the lowest frequencies, depend on the mesh. The four-phonon rates are sampled at random, so the lifetime and share of a mode that is scattered mostly that way can be far off.", "Tunnelling between branches is in the conductivity, and is left out of the shares of the heat and of the medians.", "An element's sites are numbered in the order in which the structure lists them.", "Wavevectors q are in the reciprocal axes of the conventional cell.", "The remaining notes are on the crystal's structure and ground state.", "The gap in r²SCAN is typically 20 to 30% too narrow, by our tests."], "caution": "Some of these results are doubtful; see the notes after them.", "values": {"conductivity_W_per_m_K": 2.2, "conductivity_by_axis_W_per_m_K": {"a": 2.2, "b": 2.3, "c": 2.2}, "isotopically_pure_conductivity_W_per_m_K": 2.2, "conductivity_in_100_nm_grains_W_per_m_K": 2.1, "conductivity_by_axis_within_one_100_nm_grain_W_per_m_K": {"a": 2.1, "b": 2.1, "c": 2.0}, "frequency_below_which_heat_is_carried_in_100_nm_grains_cm-1": {"50%": 141, "90%": 706}, "percent_of_heat_by_the_lowest_three_branches_in_100_nm_grains": 44, "lattice_thermal_diffusivity_mm2_per_s": 0.77, "isochoric_heat_capacity_MJ_per_m3_K": 2.91, "heat_carriers": {"median_free_path_nm": 1.7, "median_speed_km_per_s": 2.7, "median_lifetime_ps": 0.82, "percent_of_heat_capacity_that_carries_half_the_heat": 2.0}, "frequency_below_which_heat_is_carried_cm-1": {"50%": 91, "90%": 680}, "percent_of_heat_by_frequency_cm-1": {"0 to 100": 51, "100 to 200": 12, "200 to 300": 8, "300 to 400": 9, "400 to 500": 4, "500 to 600": 3, "600 to 700": 4, "700 to 800": 5, "over 800": 4}, "percent_of_heat_by_branch": {"1": 15, "2": 21, "3": 15, "4": 1, "5": 1, "6": 3, "7 to 42": 44}, "modes_that_carry_the_most_heat": [{"branch": 3, "at": "q = (0, 0, 1/9)", "equivalent_wavevectors": 2, "frequency_cm-1": 55, "speed_km_per_s": 6.9, "lifetime_ps": 6.1, "percent_of_heat": 3.0}, {"branch": 2, "at": "q = (0, 1/5, 0)", "equivalent_wavevectors": 2, "frequency_cm-1": 31, "speed_km_per_s": 4.0, "lifetime_ps": 16, "percent_of_heat": 2.6}, {"branch": 3, "at": "q = (0, 1/5, 0)", "equivalent_wavevectors": 2, "frequency_cm-1": 54, "speed_km_per_s": 6.6, "lifetime_ps": 5.6, "percent_of_heat": 2.5}, {"branch": 3, "at": "q = (1/7, 0, 0)", "equivalent_wavevectors": 2, "frequency_cm-1": 42, "speed_km_per_s": 6.8, "lifetime_ps": 6.9, "percent_of_heat": 2.4}, {"branch": 2, "at": "q = (0, 0, 1/9)", "equivalent_wavevectors": 2, "frequency_cm-1": 30, "speed_km_per_s": 4.0, "lifetime_ps": 13, "percent_of_heat": 2.2}, {"branch": 3, "at": "q = (1/7, 0, 1/9)", "equivalent_wavevectors": 4, "frequency_cm-1": 62, "speed_km_per_s": 5.9, "lifetime_ps": 3.4, "percent_of_heat": 2.0}, {"branch": 1, "at": "q = (1/7, 1/5, 0)", "equivalent_wavevectors": 4, "frequency_cm-1": 38, "speed_km_per_s": 3.9, "lifetime_ps": 7.5, "percent_of_heat": 1.9}, {"branch": 2, "at": "q = (1/7, 1/5, 0)", "equivalent_wavevectors": 4, "frequency_cm-1": 39, "speed_km_per_s": 3.8, "lifetime_ps": 7.4, "percent_of_heat": 1.8}], "heat_capacity_weighted_anharmonic_linewidth_percent_of_frequency": 5.0, "cubic_forces_at_classical_thermal_displacements_percent_of_harmonic": 21, "four_phonon_percent_of_heat_carrying_phonons_scattering": 22, "tunnelling_percent_of_conductivity": 36}, "structure": {"cell": {"a": 7.99, "b": 8.928, "c": 4.985}, "sites": [["Sr", "2a", 0, 0, 0], ["Ca", "2b", 0, 0.5, 0.4485], ["Al", "8e", 0.2084, 0.3336, 0.9738], ["O", "4c", 0.1969, 0, 0.5865], ["O", "4d", 0, 0.3309, 0.0776], ["O", "8e", 0.2127, 0.3308, 0.6204]], "relaxed_in": "r²SCAN", "starting_structure": "a calculated one, made by putting other elements into a structure from the Materials Project or the Crystallography Open Database and relaxing it with the learned potential PET-OMat"}, "ground_state": {"method": "r²SCAN", "program": "dft", "energy_above_hull_meV_per_atom": 7, "magnetic_order": "none"}, "notes_on_the_results": {"notes": ["The conductivity would be 22% higher without four-phonon scattering, and unchanged in the relaxation-time approximation.", "Our own correction for the longest sound waves, which phono3py's mesh samples poorly, gives 8% of the conductivity.", "The grains' walls are taken to scatter every phonon. The conductivity in grains includes 0.80 W/(m K) of tunnelling, which was calculated again with the walls' scattering added to the modes' widths. The values by axis within one grain include tunnelling.", "Tunnelling isn't calculated again for the mean values without four-phonon scattering and with one isotope of each element, but is held at 0.80 W/(m K).", "By the fitted force constants, the lowest optical mode at Γ is 88 cm⁻¹, moving the atoms mostly along b, with 67% of its kinetic energy on Sr and 20% on O (16% on O2); and the lowest mode of the waves that double the cell, at q = (0, 1/2, 1/2), is 62 cm⁻¹, with 60% of its kinetic energy on Sr and 30% on O (15% on O2). A mode can be low because its atoms are heavy, so these shares needn't show which atom is held most loosely.", "At 600 K its phonons are strongly damped. Heat then also shifts their frequencies, which is left out, and can change the value by a third or more.", "A separate calculation of its harmonic spectrum, by frozen waves, found no imaginary mode at its own wavevectors."]}, "run_times": {"this_property": ["Drawing of randomly displaced supercells: 2 s on 4 vCPUs (Intel Xeon).", "r²SCAN single point, 72 runs: from 10 s (42 atoms, 4 k-points) to 23 s (70 atoms, 4 k-points) on 4 vCPUs (AMD EPYC), summing to 20 min.", "r²SCAN single point, 32 runs: from 8 s (70 atoms, 6 k-points) to 15 s (70 atoms, 2×2×2 k-mesh) on 16 vCPUs (AMD EPYC), summing to 5.3 min.", "r²SCAN DFPT permittivity and Born charges with their ground state (14 atoms, 72 k-points, further k-points of its own for the field's response): 11 s on 16 vCPUs (AMD EPYC).", "phono3py and FourPhonon, phonon Boltzmann transport with three-phonon scattering and randomly sampled four-phonon processes, after a fit of force constants to given forces (14 atoms, 630 three-phonon q-points): 6.3 min on 16 vCPUs (AMD EPYC).", "Together these used 4.5 vCPU-hours."]}}